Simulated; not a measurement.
{"formula": "BaLa14Y", "space_group": "Amm2", "property": "electric field gradients and quadrupole couplings", "method": {"name": "r²SCAN", "program": "dft", "known_error": "In our tests on 74 crystals, none a known magnet or with a U, 83 quadrupole couplings lay typically 10% from the measured ones, but small ones can be far off, and in four salts with nearly degenerate d orbitals Fe's Mössbauer splittings were mostly 1.6 to 3 times too large."}, "notes": ["The gradients are for atoms at rest. Vzz is the tensor's principal value of largest size. A coupling is the size of eQVzz/h, for the isotope's tabulated quadrupole moment Q (Stone, IAEA, INDC(NDS)-0833, 2021). A site's number counts its element's sites in the structure's order.", "The gradients are those of the magnetic state, whose order, uneven filling of the orbitals or slight distortion can give a site a gradient or an asymmetry that the structure's symmetry forbids. Where it makes a site's atoms differ, the largest is given. An NQR line leaves out the hyperfine field of that order, which would split it.", "The remaining notes are on the crystal's structure and ground state.", "r²SCAN can give a metal moments that are too large, or that the real one lacks, and can choose the wrong order."], "caution": "Some of these results are doubtful; see the notes after them.", "values": {"sites": {"Ba": {"Vzz_1e21_V_per_m2": -4.24, "asymmetry": 0.11, "isotope": "137Ba", "quadrupole_coupling_size_MHz": 24.2, "highest_NQR_line_MHz": 12.1}, "La1": {"Vzz_1e21_V_per_m2": 4.45, "asymmetry": 0.2, "Vzz_axis": "along a", "isotope": "139La", "quadrupole_coupling_size_MHz": 22.2, "highest_NQR_line_MHz": 4.73}, "La2": {"Vzz_1e21_V_per_m2": 3.14, "asymmetry": 0.25, "Vzz_axis": "along a", "isotope": "139La", "quadrupole_coupling_size_MHz": 15.6, "highest_NQR_line_MHz": 3.33}, "La3": {"Vzz_1e21_V_per_m2": 3.36, "asymmetry": 0.35, "Vzz_axis": "at 31° to its shortest bond (to La)", "isotope": "139La", "quadrupole_coupling_size_MHz": 16.7, "highest_NQR_line_MHz": 3.54}, "La4": {"Vzz_1e21_V_per_m2": 2.99, "asymmetry": 0.22, "Vzz_axis": "at 31° to its shortest bond (to La)", "isotope": "139La", "quadrupole_coupling_size_MHz": 14.9, "highest_NQR_line_MHz": 3.18}, "La5": {"Vzz_1e21_V_per_m2": -6.16, "asymmetry": 0.15, "Vzz_axis": "at 55° to its shortest bond (to La)", "isotope": "139La", "quadrupole_coupling_size_MHz": 30.7, "highest_NQR_line_MHz": 6.55}, "La6": {"Vzz_1e21_V_per_m2": 3.57, "asymmetry": 0.37, "Vzz_axis": "along a", "isotope": "139La", "quadrupole_coupling_size_MHz": 17.8, "highest_NQR_line_MHz": 3.76}, "La7": {"Vzz_1e21_V_per_m2": 3.63, "asymmetry": 0.45, "Vzz_axis": "towards a neighbouring Ba", "isotope": "139La", "quadrupole_coupling_size_MHz": 18.1, "highest_NQR_line_MHz": 3.79}, "Y": {"Vzz_1e21_V_per_m2": -2.44, "asymmetry": 0.09}}}, "structure": {"cell": {"a": 12.185, "b": 7.708, "c": 13.306}, "sites": [["Ba", "2a", 0, 0, 0], ["La", "2b", 0.5, 0, -0.0002], ["La", "2b", 0.5, 0, 0.5009], ["La", "4c", 0.2475, 0, 0.6655], ["La", "4c", 0.2549, 0, 0.1711], ["La", "4d", 0, 0.2495, 0.2466], ["La", "4e", 0.5, 0.2485, 0.7502], ["La", "8f", 0.2524, 0.2417, 0.4149], ["Y", "2a", 0, 0, 0.4989]], "relaxed_in": "r²SCAN", "starting_structure": "a calculated one from the Alexandria database"}, "ground_state": {"method": "r²SCAN", "program": "dft", "energy_above_hull_meV_per_atom": 38, "magnetic_order": "antiferromagnetic"}, "notes_on_the_results": {"notes": ["At Ba and Y, a coarser mesh of k-points may change the gradient by up to a quarter, or by 0.04 × 10²¹ V/m² where it is small."]}, "run_times": {"this_property": ["r²SCAN single point with electric field gradients (16 atoms, 336 k-points, spin-polarised): 51 min on 32 vCPUs (Intel Xeon).", "r²SCAN single point with electric field gradients (16 atoms, 180 k-points, spin-polarised): 37 min on 16 vCPUs (AMD EPYC).", "Together these used 37 vCPU-hours."]}}